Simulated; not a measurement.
{"formula": "Ti3Nb2Mo3", "space_group": "Immm", "property": "relaxed structure and formation energy", "method": {"name": "r²SCAN", "program": "dft", "known_error": "On alloys and other crystals with few anions or none in our tests, it missed measured formation enthalpies by 0.05 eV per atom and volumes by 1.5% on average. Its competing phases and elements may have used any of our builds. Put on one zero, their energies agreed within 0.13 meV per atom in nine of ten, but about one magnetic run in fifty ended in another state."}, "notes": ["A learned potential took the relaxation's first steps, and DFT finished it. No distortion of lower symmetry was looked for, except any that an order of spins or orbitals brings, so the crystal may be unstable against one.", "The hull is built from a list of measured and predicted phases of these elements, in the same method. Most of those were relaxed by a learned potential and then loosely by DFT, which in a few left the potential's cell as it was.", "In our tests the cohesive energies of 22 transition metals missed by 0.4 eV per atom on average, and a compound carries its elements' errors in proportion.", "The states at the Fermi level are averaged over about 0.1 eV.", "A label such as Ti1 counts that element's sites, in the structure's order.", "The formation energy is relative to ω-Ti (lower in r²SCAN than its usual form), bcc Nb and bcc Mo.", "Our list of phases has no other structure of this formula, so none was compared."], "values": {"formation_energy_eV_per_atom": -0.042, "energy_above_hull_meV_per_atom": 60, "cohesive_energy_eV_per_atom": 5.52, "band_gap_eV": 0.0, "states_at_fermi_level_per_eV_per_atom": 1.27, "unenhanced_sommerfeld_coefficient_mJ_per_K2_per_mol_of_atoms": 3.0, "density_g_per_cm3": 7.79, "volume_Å3_per_atom": 16.45, "magnetic_order": "none", "dimensions_of_bonding": 3, "is_polar": false, "nearest_neighbours_Å": {"Ti–Mo": 2.6, "Nb–Mo": 2.62}, "neighbours": {"Ti1": "8 Mo (4 at 2.68 and 4 at 2.86 Å) and 6 Ti (4 at 3.11 and 2 at 3.24 Å)", "Ti2": "6 Mo (2 at 2.60 and 4 at 2.86 Å), 4 Nb (2 at 2.90 and 2 at 3.19 Å) and 4 Ti (2 at 3.11 and 2 at 3.24 Å)", "Nb": "4 Mo (2 at 2.62 and 2 at 3.29 Å), 6 Nb (4 at 2.87 and 2 at 3.24 Å) and 4 Ti (2 at 2.90 and 2 at 3.19 Å)", "Mo1": "8 Ti (4 at 2.60 and 4 at 2.86 Å) and 6 Mo (4 at 3.17 and 2 at 3.24 Å)", "Mo2": "4 Nb (2 at 2.62 and 2 at 3.29 Å), 6 Ti (2 at 2.68 and 4 at 2.86 Å) and 4 Mo (2 at 3.17 and 2 at 3.24 Å)"}, "lowest_mixture_of_other_formulas": [{"formula": "Ti2Mo", "space_group": "C2/m", "share_of_atoms": 0.375, "formation_energy_eV_per_atom": -0.087, "structure_is_by_analogy": true}, {"formula": "Nb3Mo2", "space_group": "I4/mmm", "share_of_atoms": 0.312, "formation_energy_eV_per_atom": -0.117, "structure_is_from": "Alexandria"}, {"formula": "Ti2NbMo2", "space_group": "R-3m", "share_of_atoms": 0.312, "formation_energy_eV_per_atom": -0.107, "structure_is_from": "OQMD"}], "energy_above_that_mixture_meV_per_atom": 60}, "structure": {"cell": {"a": 3.242, "b": 4.705, "c": 17.254}, "sites": [["Ti", "2a", 0, 0, 0], ["Ti", "4j", 0.5, 0, 0.3821], ["Nb", "4i", 0, 0, 0.243], ["Mo", "2c", 0.5, 0.5, 0], ["Mo", "4j", 0.5, 0, 0.1234]], "relaxed_in": "r²SCAN", "before_relaxation": {"source": "a calculated one from the Alexandria database", "space_group": "Immm", "cell": {"a": 3.249, "b": 4.696, "c": 17.403}, "sites": [["Ti", "2a", 0, 0, 0], ["Ti", "4j", 0.5, 0, 0.3819], ["Nb", "4i", 0, 0, 0.2439], ["Mo", "2c", 0.5, 0.5, 0], ["Mo", "4j", 0.5, 0, 0.1229]]}}, "notes_on_the_results": {"notes": ["No lower state came from starting with parallel or opposed spins."]}, "run_times": {"relaxation_and_ground_state": ["The learned potential PET-MAD, first guess at the structure, which DFT may not use (8 atoms): 14 s on 4 vCPUs (Intel Xeon).", "r²SCAN single point, 17 runs (8 atoms): from 9 s (64 k-points, spin-polarised) to 39 s (288 k-points, spin-polarised, light settings) on 4 vCPUs (AMD EPYC), summing to 5.6 min.", "r²SCAN single point, 4 runs (16 atoms, 144 k-points, spin-polarised, light settings): 13 to 26 s each on 16 vCPUs (AMD EPYC), summing to 80 s.", "r²SCAN relaxation, 2 runs (8 atoms): 11 s (336 k-points, 7 steps) and 14 s (675 k-points, 4 steps) on 16 vCPUs (AMD EPYC).", "r²SCAN single point with band energies (8 atoms, 336 k-points, bands at 286 k-points): 11 s on 16 vCPUs (AMD EPYC).", "Together these used 54 vCPU-minutes."]}}